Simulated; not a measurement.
{"formula": "Rh3Cu5", "space_group": "Cmmm", "property": "plasma frequency and Fermi velocity", "method": {"name": "r²SCAN", "program": "Our DFT code and BoltzTraP2 26.3.1", "known_error": "In our tests on 28 metals, its plasma frequencies missed the measured ones by 13% in the median and were mostly too high, most of all in the magnets Fe and FeSn, at 1.7 and 2.6 times the measured."}, "notes": ["BoltzTraP2 interpolated the bands from 2263 irreducible k-points. The sums over the Fermi surface are at 300 K, without spin–orbit coupling. The plasma frequency is Drude's, unscreened. All electrons are taken to have one mean free path λ, which isn't calculated. Correlations that make electrons heavier are left out.", "These are the figures of the magnetic order that is given, and can change much with that order.", "The remaining notes are on the crystal's structure and ground state.", "r²SCAN can give a metal moments that are too large, or that the real one lacks, and can choose the wrong order."], "caution": "The crystal's structure or ground state is in some doubt; see the notes after the results.", "structure": {"cell": {"a": 7.322, "b": 7.418, "c": 3.69}, "sites": [["Rh", "2a", 0, 0, 0], ["Rh", "4j", 0, 0.25, 0.5], ["Cu", "2b", 0.5, 0, 0], ["Cu", "4e", 0.25, 0.25, 0], ["Cu", "4h", 0.2565, 0, 0.5]], "relaxed_in": "r²SCAN", "starting_structure": "a calculated one from the Alexandria database"}, "values": {"plasma_frequency_eV": 4.77, "rms_fermi_velocity_1e5_m_per_s": 3.57, "resistivity_times_mean_free_path_1e-16_ohm_m2": 9.62, "lowest_plasma_frequency_eV": 4.51, "highest_plasma_frequency_eV": 5.09, "resistivity_times_mean_free_path_along_best_axis_1e-16_ohm_m2": 8.4, "resistivity_times_mean_free_path_along_worst_axis_1e-16_ohm_m2": 11.2, "spin_polarisation_of_current_percent": 44}, "ground_state": {"method": "r²SCAN", "program": "our DFT code", "energy_above_hull_meV_per_atom": 81, "magnetic_order": "ferromagnetic"}, "repeats": [{"of": "a sum over the Fermi surface", "report": ["Fermi surface at 300 K, on the structure that our DFT code relaxed, by BoltzTraP2 on VASP's bands in r²SCAN without spin–orbit coupling.", "The plasma frequency is 5.10 eV along c, 4.67 along b and 4.51 along a, with a root mean square of 4.77. The root-mean-square velocity is 3.58 × 10⁵ m/s.", "With one mean free path for all electrons, the resistivity times that path is 8.40 × 10⁻¹⁶ Ω m² along c, 9.65 along b and 11.2 along a, with a harmonic mean of 9.62.", "The mean plasma frequency is 4.04 eV for the majority spin and 2.52 eV for the minority spin, which add in squares. In this sum the two have 0.22 and 0.63 states per eV and atom, with root-mean-square velocities of 5.92 and 2.21 × 10⁵ m/s. With one relaxation time, the current's spin polarisation is 44%, in favour of the majority spin.", "Each run chooses its own uniform k-mesh, which here has 15,552 points, so part of any difference from another run may be the mesh's."], "run_times": {"this_calculation": ["BoltzTraP2, band interpolation and Boltzmann transport, 4 runs (8 atoms, 20 bands): from 27 s (819 irreducible k-points) to 47 s (2,263 irreducible k-points) on 4 vCPUs (AMD EPYC), summing to 2.4 min."]}}], "notes_on_the_results": {"notes": ["The plasma frequency is 5.09 eV along c, 4.67 along b and 4.51 along a, with a root mean square of 4.77.", "The resistivity times λ is 8.40 × 10⁻¹⁶ Ω m² along c, 9.66 along b and 11.2 along a, with a harmonic mean of 9.62.", "The mean plasma frequency is 4.04 eV for the majority spin and 2.52 eV for the minority spin, which add in squares. In these sums the two spins have 0.23 and 0.63 states per eV and atom, with root-mean-square velocities of 5.90 and 2.21 × 10⁵ m/s. With one relaxation time, the current's spin polarisation is 44%, in favour of the majority spin.", "The remaining notes are on the crystal's structure and ground state.", "Another structure of this formula, one from Alexandria in space group R-3m, lies 29 meV per atom below the crystal.", "The ground state leaves out spin–orbit coupling, which is strong on Rh, and can change or remove the moments, and with them the order and any gap."]}, "run_times": {"this_property": ["Our DFT code, r²SCAN single point with band energies, 12 runs (8 atoms, 896 k-points, spin-polarised): from 22 s (bands at 453 k-points) to 55 s (bands at 320 k-points) on 16 vCPUs (Intel Xeon), summing to 7.2 min.", "BoltzTraP2, band interpolation and Boltzmann transport, 4 runs (8 atoms, 20 bands): from 26 s (142 irreducible k-points) to 55 s (2,263 irreducible k-points) on 4 vCPUs (AMD EPYC), summing to 2.4 min.", "Together these used 2.1 vCPU-hours."]}}